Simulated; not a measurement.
{"formula": "Y3RhAu2Zn3", "space_group": "P-62m", "property": "orbital make-up of the electronic states", "method": {"name": "r²SCAN, with Löwdin's projections of the states", "program": "our DFT code", "known_error": "In our tests on 61 crystals, our DFT code and VASP agreed within 0.05 eV on a centre and 1 point on a share nine times in ten, but another choice of orbitals often changes a share by 10 to 60% of itself, and typically moves a centre by 0.1 eV, or by 0.3 for an early metal's d and 0.7 for a metal's p."}, "notes": ["Our DFT code projects the states on free atoms' orbitals, made orthogonal by Löwdin's method, and our own script averages over energy, so counts and shares are approximate.", "A shell's centre is the mean energy of the middle 80% of its filled states, over all its element's atoms, and its marks are the means around their 10% and 90% points. Its count includes its share of the bonds, so a formally empty shell has one too.", "In our tests against measurement (in arXiv:1505.05245 and arXiv:2007.11150), r²SCAN put the d states of Zn and Cd 1.6 to 3.2 eV too high.", "Energies are from the Fermi level, and states are counted down to −12 eV, or −17 for Y 4d and Zn 3d. A shell may have gaps between its marks, so its centre is a mean and needn't be a level. Weight in a distant band can pull a mark far out, and the centre too.", "Densities of states are of both spins, and are converged to about 5%, except beside narrow peaks and in dips. Those at the Fermi level are averaged over about 0.1 eV, so beside a steep edge they take in its tail.", "The rest of the states lies in shells that aren't named, such as most elements' outer s, or in no orbital, as between the atoms. Most metals' empty p shells aren't projected on, so their neighbours' counts and shares take in part of that weight.", "The d shell of Y is wide enough to take in part of the neighbours' states, so its weight in the filled states and at the Fermi level can be too high.", "These states are calculated without spin–orbit coupling, which would split Au 5d."], "structure": {"cell": {"a": 7.22, "c": 4.009}, "sites": [["Y", "3f", 0.3968, 0, 0], ["Rh", "1a", 0, 0, 0], ["Au", "2d", "1/3", "2/3", 0.5], ["Zn", "3g", 0.7661, 0, 0.5]], "relaxed_in": "r²SCAN", "starting_structure": "a calculated one from the Open Quantum Materials Database"}, "values": {"filled_shells": {"Y 4d": {"electrons_per_atom": 2.3, "centre_eV": -2.53, "lower_mark_eV": -6.0, "upper_mark_eV": -0.2}, "Rh 4d": {"electrons_per_atom": 8.7, "centre_eV": -2.36, "lower_mark_eV": -3.9, "upper_mark_eV": -1.3}, "Au 5d": {"electrons_per_atom": 9.6, "centre_eV": -5.38, "lower_mark_eV": -6.1, "upper_mark_eV": -4.7}, "Zn 3d": {"electrons_per_atom": 10.0, "centre_eV": -7.29, "lower_mark_eV": -7.5, "upper_mark_eV": -6.9}}, "states_at_the_fermi_level_per_eV_per_atom": 0.77, "mean_states_per_eV_per_atom_in_ranges_from_the_fermi_level": {"−1.5 to 0 eV": 0.48, "−0.3 to 0 eV": 0.69, "0 to 0.3 eV": 0.73, "0 to 1.5 eV": 0.59}, "shares_at_the_fermi_level_percent": {"Y 4d": 52, "Rh 4d": 8, "Au 5d": 2, "the rest": 38}, "states_at_the_fermi_level_per_eV_per_atom_of_its_element": {"Y 4d": 1.2, "Rh 4d": 0.53, "Au 5d": 0.069, "Zn 3d": 0.01}}, "ground_state": {"method": "r²SCAN", "program": "our DFT code", "energy_above_hull_meV_per_atom": 21, "magnetic_order": "none"}, "notes_on_the_results": {"notes": ["Within 1.5 eV of the Fermi level the density of states, per eV and atom and averaged over about 0.1 eV, is highest (0.95) at +0.45 eV. It stays above half of that from −0.33 to +1.08 eV. Within 1.5 eV of the Fermi level it is lowest (0.22) at the upper end of that range."]}, "run_times": {"this_property": ["Our DFT code, r²SCAN single point with density of states (9 atoms, 324 k-points, 1,936-point k-mesh for the density of states): 20 s on 16 vCPUs (AMD EPYC)."]}}